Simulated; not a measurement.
{"property": "binding of a point defect to a dislocation", "host": "SiC", "host_structure": "zinc-blende", "dislocation": "perfect screw dislocation", "burgers_vector": "1/2⟨110⟩, 3.08 Å long", "line": "⟨110⟩", "form": "glide set, reconstructed with a double period, which in r²SCAN lies 0.05 eV/Å above the lowest form found", "defect": "Ti in place of Si", "series": ["Substitutes for Si, and its vacancy, at the perfect screw dislocation (glide set) in 3C-SiC, by defect", "Ti in place of Si at the dislocations of 3C-SiC, by dislocation"], "definition": "The defect's energy in the perfect crystal less that at its best place found at the core, each over the same cell without it, so that a positive value means attraction. The defect is defined by the atoms added and removed, and may take any shape. The main value has the Fermi level at the middle of each method's own gap, and on each side the charge that HSE06 makes stable there, among those found. The cores' own bands keep their filling.", "cell": "A periodic cell of 576 atoms, 12.3 Å long along the line, has two straight dislocations of opposite sign. Each lies 15 Å from the nearest other, and the cell was strained to cancel its mean stress, except along the line. They were begun undissociated, and the cell is too small for widely split partials. One dislocation takes the defect.", "method": "Plane-wave PAW DFT in our DFT code, at 0 K, with no vibrations or spin–orbit coupling. Every run has a cutoff of 330 eV (the middle of its fade, and below the program's default for many elements) and Gaussian smearing of 0.01 eV. r²SCAN relaxed the structures, at its own lattice. The values in HSE06 and a dielectric-dependent r²SCAN hybrid (15.3% exact exchange, which is 1/ε∞ in r²SCAN) are single points on those. Each supercell's energy follows our DFT code's search for lower electronic states, magnetic ones included. The reference is a perfect supercell of 576 atoms with the same length along the line. Forces are under 0.02 eV/Å, at the k-point (¼, ¼, ¼). Charged cells have Kumagai and Oba's correction, with r²SCAN's static permittivity (a mean of 9.8), and the two cells are aligned by the potential at the atoms farthest from the cores. A charge counts only where our own test finds its carriers bound to the defect, and not spread through the cell or along a core. A carrier that only a hybrid's own relaxation would trap is missed.", "search": "At the core the learned potential PET-MAD made 62 relaxations, from unlike sites and from random leaps. At each charge of the main search another learned potential relaxed 41 starts. DFT relaxed 29 structures: the lowest of those and some sites picked for their strain or bonding, and at other charges its own lowest and some with a bond opened. The perfect crystal was searched likewise, with 3 in DFT.", "known_errors": "This kind of calculation missed its small check against measurements. In Si, r²SCAN binds neutral O 44% and neutral B 90% more strongly than measured, and neutral Au 53% more weakly, though measurements average over sites. A weaker check of sites, mostly against images of nitride alloys, passed with 9 of 10: in eight cases in GaN, AlN and diamond (four from one experiment) r²SCAN puts the solute on the observed side of the core, as its size alone would, and in GaN it picks the dislocation that gathers more Al, but not the one that gathers more Mg. Binding energies in other hosts, and the charge levels, are unchecked. In 15 repeats, a cell with 1.8 times the atoms changed r²SCAN's binding by 0.025 eV (3%) on average, and by up to 0.08 eV (20%) for a charged dopant in GaAs. In 5, a longer line changed it by 0.016 eV (1%) on average. In 29 random cases, two searches from different seeds, one twice as wide and neither with exchanges of atoms, gave main values within 0.05 eV in 25. For a vacancy and an interstitial in SiC they differed by 0.6 and 0.7 eV (19 and 66%). In 6 cases the energy at some charge differed by over 0.1 eV, so the other charges and the levels are less sure. On 67 bindings in 14 semiconductors, r²SCAN in VASP differed by 0.024 eV (2%) on average, and at most by 0.18 eV (43%), for Cu in InP. That leaves out five in which VASP ended in another spin state, and those in which it gave no value. In 58 tests of r²SCAN, PBEsol and RPBE on small cells, these settings gave forces within 0.5% of those at 600 eV with the default cores.", "charge": {"at_the_core": 0, "in_the_perfect_crystal": 0}, "binding_energy_eV": {"r²SCAN": 1.02, "HSE06": 1.01, "dielectric-dependent r²SCAN hybrid": 1.03}, "agreement": "All find attraction. They span 0.02 eV, or 2% of their mean size.", "by_charge": {"+2": {"r²SCAN at the core": "4 C at 1.91–2.36 Å, 0.0 μB, but not stable while the clean core is neutral, so the core itself may hold these carriers", "r²SCAN in the perfect crystal": "leaves holes in a band"}, "+1": {"r²SCAN at the core": "4 C at 1.97–2.29 Å, 1.0 μB, but not stable while the clean core is neutral, so the core itself may hold these carriers", "r²SCAN in the perfect crystal": "not calculated"}, "0": {"r²SCAN at the core": "4 C at 2.02–2.12 Å, 0.0 μB", "r²SCAN in the perfect crystal": "4 C at 2.00 Å, 0.0 μB", "binding_eV": {"r²SCAN": 1.02, "HSE06": 1.01}}, "−1": {"r²SCAN at the core": "4 C at 2.03–2.14 Å, 1.0 μB, but not stable while the clean core is neutral, so the core itself may hold these carriers", "r²SCAN in the perfect crystal": "not calculated"}, "−2": {"r²SCAN at the core": "3 C at 1.81–2.06 Å, 0.0 μB, but not stable while the clean core is neutral, so the core itself may hold these carriers", "r²SCAN in the perfect crystal": "leaves electrons in a band"}}, "charge_levels": {"about": "Transitions between the charges that count, in eV above the perfect crystal's valence edge, so with no shallow, hydrogen-like ones. HSE06 has only the charges that r²SCAN makes stable in or near its gap, at the core or in the crystal. The core's are given only within the window in which the clean core stays neutral, as judged by the clean array's bands and by opening a bond to trap two carriers.", "r²SCAN": {"crystal's_gap": 1.72, "in_the_perfect_crystal": "none found", "window": [0.28, 1.72], "at_the_core": "none found", "binding_eV_with_the_Fermi_level_at_the_window's_ends": [1.02, 1.02]}, "HSE06": {"crystal's_gap": 2.23, "in_the_perfect_crystal": "none found", "window": [0.49, 2.23], "at_the_core": "none found", "binding_eV_with_the_Fermi_level_at_the_window's_ends": [1.01, 1.01]}}, "by_place": {"about": "r²SCAN's binding at each unlike place that it relaxed, with the charge 0 there and in the perfect crystal.", "columns": ["x from the core's middle (Å)", "y", "the clean site's volume (% over the crystal's)", "nearest atoms", "binding (eV)"], "rows": [[2.0, 0.4, 9.0, "4 C at 2.02–2.12 Å", 1.02], [1.0, 2.9, 2.7, "4 C at 1.94–2.14 Å", 1.02], [0.3, -2.0, 9.2, "4 C at 2.03–2.12 Å", 0.98], [-2.4, -2.0, 3.8, "4 C at 1.96–2.15 Å", 0.93], [-3.4, 0.5, -2.3, "4 C at 1.97–2.05 Å", 0.35], [7.5, -7.1, 0.3, "4 C at 2.00–2.01 Å", 0.04, "between the dislocations"], [-0.8, 0.4, 18.1, "3 C at 1.93–2.02 Å", -0.05]]}, "structures_in_r²SCAN": {"about": "Of the main states. Atoms are given in Å from the guest, with z along the line, and at the core y normal to {111}. The crystal's nearest neighbours are 1.89 Å apart. A Löwdin charge depends on its basis, and suits only a comparison of the two places.", "clean_core": {"period_ang": 6.16, "in_6.16_ang_of_line": {"rings_of_3_4_5_or_7_atoms": {"5": 4, "7": 8}, "atoms_without_their_four_usual_neighbours": {"C bonded to 1 C and 3 Si": 2, "Si bonded to 3 C and 1 Si": 2}}, "shortest_and_longest_bonds_ang": {"Si–C": [1.82, 2.04], "C–C": [1.68, 1.68], "Si–Si": [2.52, 2.52]}, "least_and_greatest_bond_angle_deg": [89, 128]}, "at_the_core": {"ang_from_the_core's_middle": 2.1, "clean_site's_Voronoi_volume_percent_over_the_crystal's": 9.0, "clean_site's_neighbours": {"C": 4}, "electron's_potential_energy_at_the_clean_site_over_the_far_atoms'_eV": -0.34, "nearest_atoms": "4 C at 2.02–2.12 Å", "ang_off_its_site": 0.1, "host_atoms_that_moved_over_0.3_bonds": 0, "Lowdin_charge_e": 1.19, "moment_added_to_the_cell_muB": 0.0, "atoms": ["Ti 0.00 0.00 0.00", "C 0.98 -0.65 1.65", "C 1.11 -0.75 -1.56", "C -0.05 1.97 0.64", "C -1.64 -0.79 -1.09", "Si -2.82 0.14 -0.01", "Si -0.98 2.55 -0.82", "Si 0.12 -0.05 -2.94", "Si 1.03 -2.51 1.31", "C -0.02 1.84 -2.49", "Si 1.75 2.53 0.48", "Si 2.78 -0.02 -1.41", "Si -1.66 -2.58 -0.63", "Si 2.74 0.01 1.68", "C -1.57 -0.78 -2.70", "Si 0.15 0.00 3.26", "Si 1.06 -2.59 -1.78", "C -0.76 -3.06 1.07"]}, "in_the_perfect_crystal": {"nearest_atoms": "4 C at 2.00 Å", "ang_off_its_site": 0.0, "host_atoms_that_moved_over_0.3_bonds": 0, "Lowdin_charge_e": 1.16, "moment_added_to_the_cell_muB": 0.0, "relaxation_volume_from_the_cell's_pressure_ang3": 5.3, "atoms": ["Ti 0.00 0.00 0.00", "C 0.95 -0.67 -1.63", "C 0.95 -0.67 1.63", "C -1.89 -0.67 0.00", "C 0.00 2.00 0.00", "Si 0.00 0.00 3.10", "Si 0.00 0.00 -3.10", "Si -2.69 0.00 1.55", "Si -0.89 2.53 1.55", "Si -2.69 0.00 -1.55", "Si -0.89 2.54 -1.55", "Si -1.79 -2.53 0.00", "Si 1.79 2.53 0.00", "Si 0.90 -2.53 1.55", "Si 2.69 0.00 1.55", "Si 0.90 -2.53 -1.55", "Si 2.69 0.00 -1.55"]}}, "run_times": ["r²SCAN relaxation of the host alone in the dipole's cell, with a search for lower electronic states, in our DFT code (576 atoms): 334 s on 16 vCPUs (AMD EPYC).", "a search of a defect's sites and shapes, with the learned potential PET-MAD, 2 runs (576 atoms): 184 to 194 s each on 16 vCPUs (AMD EPYC, Intel Xeon).", "r²SCAN relaxation of the defect in the dipole's cell, with a search for lower electronic states, in our DFT code, 29 runs (576 atoms): 23 to 54 s each on one H100.", "relaxations with a learned potential, and not DFT, 8 runs (576 atoms): 6 to 18 s each on one shared H100.", "r²SCAN relaxation of the host after the guest has left, in the dipole's cell, with a search for lower electronic states, in our DFT code, 3 runs (576 atoms): 20 to 27 s each on one H100.", "HSE06 single point of the defect in the dipole's cell, with a search for lower electronic states, in our DFT code, 4 runs (576 atoms): 37 to 70 s each on one H100.", "HSE06 single point of the host alone in the dipole's cell, with a search for lower electronic states, in our DFT code (576 atoms): 31 s on one H100.", "r²SCAN relaxation of carriers that the clean core traps, in the dipole's cell, with a search for lower electronic states, in our DFT code, 4 runs (576 atoms): 308 to 1,838 s each on 16 vCPUs (AMD EPYC).", "HSE06 single point of carriers that the clean core traps, in the dipole's cell, with a search for lower electronic states, in our DFT code (576 atoms): 28 s on one H200.", "HSE06 single point of carriers that the clean core traps, in the dipole's cell, with a search for lower electronic states, in our DFT code (576 atoms): 31 s on one H100.", "dielectric-dependent r²SCAN hybrid single point of the defect in the dipole's cell, with a search for lower electronic states, in our DFT code (576 atoms): 44 s on one H100.", "dielectric-dependent r²SCAN hybrid single point of the host alone in the dipole's cell, with a search for lower electronic states, in our DFT code (576 atoms): 40 s on one H200.", "r²SCAN relaxation of the host alone in the perfect supercell, with a search for lower electronic states, in our DFT code (576 atoms): 245 s on 16 vCPUs (AMD EPYC).", "r²SCAN relaxation of the defect in the perfect supercell, with a search for lower electronic states, in our DFT code, 3 runs (576 atoms): 22 to 32 s each on one H100.", "HSE06 single point of the defect in the perfect supercell, with a search for lower electronic states, in our DFT code (576 atoms): 35 s on one H100.", "HSE06 single point of the host alone in the perfect supercell, with a search for lower electronic states, in our DFT code (576 atoms): 29 s on one H200.", "dielectric-dependent r²SCAN hybrid single point of the defect in the perfect supercell, with a search for lower electronic states, in our DFT code (576 atoms): 42 s on one H100.", "dielectric-dependent r²SCAN hybrid single point of the host alone in the perfect supercell, with a search for lower electronic states, in our DFT code (576 atoms): 36 s on one H200."]}